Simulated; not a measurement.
{"formula": "BaPuN2", "space_group": "P6_3/mmc", "property": "relaxed structure and formation energy", "method": {"name": "r²SCAN", "program": "dft", "known_error": "On compounds of Pa to Cm in our tests, with or without rVV10, it missed over 50 measured formation enthalpies by 0.07 to 0.08 eV per atom and 147 volumes by 2.2% on average."}, "notes": ["A learned potential took the relaxation's first steps, and DFT finished it. No distortion of lower symmetry was looked for, except any that an order of spins or orbitals brings, so the crystal may be unstable against one.", "The values with spin–orbit coupling rest on a further run, with no atom moved and the spins started along c. All the others leave it out. With Pa to Cm we haven't tested the coupling's effect on the formation energy against measurement, and it can differ much between functionals and between programs.", "The hull is built from a list of measured and predicted phases of these elements, in the same method. Most of those were relaxed by a learned potential and then loosely by DFT, which in a few left the potential's cell as it was.", "In our tests the cohesive energies of Th to Cm missed by up to 1 eV per atom.", "The density takes Pu's mass number as 244.", "The formation energy is relative to bcc Ba, distorted δ-Pu (not its usual form, antiferromagnetic in r²SCAN, unlike the real metal) and N₂ molecules.", "Our list of phases has no other structure of this formula, so none was compared.", "A partly filled 5f shell has several states in r²SCAN, and a calculation can end in one that is up to 0.1 eV per atom above the lowest, with another gap and another ranking of the magnetic orders. In our tests, r²SCAN's volumes for metals with moments on plutonium ran from 6% too small to 10% too large.", "The moments on plutonium are the spins alone, without the orbital moment, which opposes the spin and is usually as large or larger. The real moments on plutonium, and their order, may be quite different, and in many such metals they vanish.", "Plutonium has no stable isotope, so this crystal is radioactive.", "r²SCAN can give a metal moments that are too large, or that the real one lacks, and can choose the wrong order."], "caution": "Some of these results are doubtful; see the notes after them.", "structure": {"cell": {"a": 3.621, "c": 12.55}, "sites": [["Ba", "2c", "1/3", "2/3", 0.25], ["Pu", "2a", 0, 0, 0], ["N", "4f", "1/3", "2/3", 0.5932]], "relaxed_in": "r²SCAN", "before_relaxation": {"source": "a calculated one, made by putting other elements into a structure from the Materials Project or the Crystallography Open Database and relaxing it with the learned potential PET-OMat", "space_group": "P6_3/mmc", "cell": {"a": 3.603, "c": 12.608}, "sites": [["Ba", "2c", "1/3", "2/3", 0.25], ["Pu", "2a", 0, 0, 0], ["N", "4f", "1/3", "2/3", 0.5887]]}}, "values": {"formation_energy_eV_per_atom": -1.197, "energy_above_hull_meV_per_atom": 0, "cohesive_energy_eV_per_atom": 4.91, "band_gap_eV": 0.0, "states_at_fermi_level_per_eV_per_atom": 0.03, "unenhanced_sommerfeld_coefficient_mJ_per_K2_per_mol_of_atoms": 0.07, "density_g_per_cm3": 9.54, "volume_Å3_per_atom": 17.82, "magnetic_order": "ferromagnetic", "kind_of_order_is_decided_in_this_method": true, "net_moment_μB_per_formula_unit": 4.0, "formation_energy_with_spin_orbit_eV_per_atom": -1.239, "band_gap_with_spin_orbit_eV": 0.0, "states_at_fermi_level_with_spin_orbit_per_eV_per_atom": 0.04, "dimensions_of_bonding": 3, "is_polar": false, "nearest_neighbours_Å": {"Pu–N": 2.4, "Ba–N": 2.87}, "neighbours": {"Ba": "6 N at 2.87 Å [BaN₆ trigonal prism]", "Pu": "6 N at 2.40 Å and 6 Pu at 3.62 Å [PuN₆ octahedron, angles 82 to 98°]", "N": "3 Pu at 2.40 Å and 3 Ba at 2.87 Å"}, "shortest_distances_of_other_pairs_Å": {"Ba–Ba": 3.62, "Ba–Pu": 3.77}, "lowest_mixture_of_other_formulas": [{"formula": "Ba2PuN3", "space_group": "Cmcm", "share_of_atoms": 0.5, "formation_energy_eV_per_atom": -1.012, "structure_is_from": "Alexandria"}, {"formula": "BaPu2N3", "space_group": "I4/mmm", "share_of_atoms": 0.5, "formation_energy_eV_per_atom": -1.296, "structure_is_from": "Alexandria"}], "energy_above_that_mixture_meV_per_atom": -43}, "notes_on_the_results": {"notes": ["The states at the Fermi level are averaged over about 0.1 eV. Its bands overlap so little that this average may be what gives it most of them, so they and the Sommerfeld coefficient are only rough.", "Through its 6 N, Ba shares edges with 6 Ba and 6 Pu, and corners with 6 Pu. Through its 6 N, Pu shares edges with 6 Ba and 6 Pu, and corners with 6 Ba.", "The relaxed crystal is itself among the listed phases, one built by analogy with a form of BaCeN₂.", "Any gap is under 0.05 eV, as the valence and conduction bands touch or nearly do. They are at most 0.01 eV apart. DFT can miss strong correlation in the 5f bands of plutonium, so the real states at the Fermi level may be quite different.", "With spin–orbit coupling any gap is at most 0.02 eV.", "Its bands, in r²SCAN, touch or overlap only slightly, and that functional can close a real gap."]}, "run_times": {"relaxation_and_ground_state": ["r²SCAN single point, 7 runs (spin-polarised): from 17 s (8 atoms, 300 k-points, light settings) to 47 s (8 atoms, 784 k-points) on 4 vCPUs, summing to 3.2 min.", "r²SCAN single point, 10 runs (spin-polarised): from 46 s (16 atoms, 150 k-points, light settings) to 4.0 min (8 atoms, 784 k-points) on 16 vCPUs, summing to 19 min.", "r²SCAN relaxation, 3 runs (8 atoms, spin-polarised): from 43 s (363 k-points, 7 steps) to 6.3 min (784 k-points, 5 steps) on 16 vCPUs, summing to 9.4 min.", "r²SCAN single point with band energies, 2 runs (8 atoms, 784 k-points, spin-polarised): 30 s (bands at 149 k-points) and 35 s (bands at 409 k-points) on 16 vCPUs (AMD EPYC).", "r²SCAN single point with band energies, 4 runs (8 atoms, 784 k-points, spin-polarised): from 48 s (bands at 14 k-points) to 58 s (bands at 6 k-points) on 4 vCPUs (AMD EPYC), summing to 3.5 min.", "r²SCAN single point with density of states (8 atoms, 192 k-points, 1,536-point k-mesh for the density of states, spin-polarised): 10 s on 16 vCPUs (AMD EPYC).", "r²SCAN+SOC single point with density of states (8 atoms, 192 k-points, 1,536-point k-mesh for the density of states): 53 s on 16 vCPUs (AMD EPYC).", "r²SCAN+SOC single point with band energies (8 atoms, 192 k-points, bands at 15 k-points): 40 s on 16 vCPUs (AMD EPYC).", "Together these used 8.8 vCPU-hours."]}}